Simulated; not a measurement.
{"formula": "SrBiRuO6", "space_group": "P-31c", "property": "magnetic ordering temperature, exchange couplings and magnons", "method": {"name": "r²SCAN linear response, with a classical Monte Carlo", "program": "The DFT code and UppASD 6.0.2", "known_error": "On insulators it came within a fifth of the measured ordering temperature for 10 of 16 in our first test, but within a quarter for only 3 of 11 in a second, where it gave 0.5 to 5 times the measured one."}, "notes": ["These values belong to the calculated collinear order, which may well not be the real one, and another order would have others.", "The spins are turned slightly, with all the electrons free to relax, and the energy is mapped on E = −Σ J e·e over pairs of unit vectors, so a positive J favours parallel spins.", "The response is on a k-mesh of 54 points, with 372 empty bands and a smearing of 0.05 eV.", "The model leaves out anisotropy, which can hold a collinear order against a small gain.", "The Curie–Weiss temperature is much rougher than an ordering temperature, and can have the wrong sign where couplings compete.", "A coupling's neighbours are the number of such pairs that an atom of its first site has, on average.", "With the same couplings, quantum spins S would have mean-field and Curie–Weiss temperatures (S + 1)/S times as large as these classical ones.", "The values leave out spin–orbit coupling.", "The remaining notes are on the crystal's structure and ground state.", "The magnetic orders were compared without spin–orbit coupling, which is strong on Ru, and can change which is lowest.", "r²SCAN can choose the wrong magnetic order, or give one to a crystal that really has none."], "caution": "Some of these results are doubtful; see the notes after them.", "values": {"neel_temperature_K": null, "mean_field_temperature_K": null, "curie_weiss_temperature_K": -310, "model_keeps_the_order": false, "magnon_bandwidth_meV": null, "mean_spins_with_what_they_induce_μB": {"Ru": 2.8}, "chief_couplings": [{"pair": "Ru–Ru", "distance_Å": 5.41, "neighbours": 6, "spins": "67% opposed", "J_meV": -13.2}, {"pair": "Ru–Ru", "distance_Å": 6.16, "neighbours": 2, "spins": "parallel", "J_meV": -0.17}, {"pair": "Ru–Ru", "distance_Å": 6.16, "neighbours": 4, "spins": "half opposed", "J_meV": -0.07}, {"pair": "Ru–Ru", "distance_Å": 8.2, "neighbours": 6, "spins": "opposed", "J_meV": {"from": -0.12, "to": -0.09}}]}, "structure": {"cell": {"a": 5.406, "c": 10.621}, "sites": [["Sr", "2b", 0, 0, 0], ["Bi", "2c", "1/3", "2/3", 0.25], ["Ru", "2d", "2/3", "1/3", 0.25], ["O", "12i", 0.0248, 0.3847, 0.6456]], "relaxed_in": "r²SCAN", "starting_structure": "a calculated one from the Alexandria database"}, "ground_state": {"method": "r²SCAN", "program": "dft", "energy_above_hull_meV_per_atom": 18, "magnetic_order": "antiferromagnetic"}, "notes_on_the_results": {"notes": ["In this calculation it is an insulator. The moment on O (0.13 μB) counts as induced, and not as a spin.", "All of one atom's couplings add up to: Ru +25.0 meV. In such a sum each counts as positive where it favours this order. The model fades them out between 7 and 14 Å, and each sum is of the faded ones, though the chief couplings are given whole. Pairs that the crystal's symmetry relates have different couplings in this order, which no Heisenberg model on a rigid lattice would give. The couplings are therefore averaged, and then add up to: Ru +27.6 meV. In the model, parallel spins lie 54 meV per spin above this order, with the structure held.", "Cooled in UppASD, the model ends in a spiral or canted state, 5.6 meV per spin below this order. That gain is 28.8% of the cooled state's energy. In that state the Ru–Ru pairs at 5.41 Å that are parallel in this order have a mean cosine of −0.50, and the Ru–Ru pairs at 5.41 Å that are opposed in this order have a mean cosine of −0.50. That is for the averaged couplings. With those that were calculated, a small turn lowers this order's energy markedly, so a canted state or another order may lie lower.", "In a classical Monte Carlo (UppASD) the cooled state orders at 50 K, against 150 K in mean field. Since that state isn't the collinear order that was calculated, neither of its temperatures is given as a value. Couplings from small turns may not hold so far from the calculated order, so they suggest only that turning some spins would lower it. In two directions or three the order has next to no stiffness against a slow twist, since its couplings are weak there, or cancel. The Monte Carlo's figure then rests on what little holds the order together, and on the shape of the sample that was simulated, so it isn't given as a value. Whether and where the real crystal orders would also depend on quantum fluctuations and on the anisotropy, which is left out.", "The remaining notes are on the crystal's structure and ground state.", "A non-collinear magnetic order, of which none was calculated, is likely to be lower.", "Without a U, the gap in r²SCAN of a compound with moments on an open d shell can be several times too narrow."]}, "run_times": {"this_property": ["r²SCAN single point (36 atoms, 36 k-points, spin-polarised, light settings): 14 s on 16 vCPUs (AMD EPYC).", "r²SCAN single point with exchange couplings (36 atoms, 54 k-points, spin-polarised): 18 min on 16 vCPUs (AMD EPYC).", "UppASD, classical Heisenberg Monte Carlo temperature scan with the model's ground state (4 spins and 148 couplings per cell, supercells of some thousands of spins): 1.9 min on 16 vCPUs (Intel Xeon).", "Together these used 5.4 vCPU-hours."]}}